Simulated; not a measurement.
{"formula": "Ca2AuN", "space_group": "R-3m", "property": "Mössbauer parameters", "of": {"nucleus": "197Au"}, "method": {"name": "r²SCAN", "program": "dft", "known_error": "Those of linear gold(I) were 11 to 38% too small, and those of square-planar gold(III) up to 1.9 mm/s off, most of all where the measured one is near zero."}, "notes": ["Spin–orbit coupling is left out, which can move the gradients at and beside Au. In our tests it moved some heavy elements' by next to nothing, and Bi's in Bi₂Se₃ by over half.", "The line was fitted to shifts from −1.47 to +2.45 mm/s, so one outside that range may be further off.", "The remaining notes are on the crystal's structure and ground state.", "With spin–orbit coupling a gap in r²SCAN is usually too narrow, so it needn't be nearer the real one than the gap without."], "structure": {"cell": {"a": 3.632, "c": 21.17}, "sites": [["Ca", "6c", 0, 0, 0.225], ["Au", "3a", 0, 0, 0], ["N", "3b", 0, 0, 0.5]], "relaxed_in": "r²SCAN", "starting_structure": "a calculated one from the Alexandria database"}, "values": {"sites": {"Au": {"isomer_shift_mm_per_s": null, "quadrupole_splitting_mm_per_s": 1.7, "Vzz_1e21_V_per_m2": 16.1, "asymmetry": 0, "Vzz_axis": "along c"}}}, "ground_state": {"method": "r²SCAN", "program": "dft", "energy_above_hull_meV_per_atom": 18, "magnetic_order": "none"}, "notes_on_the_results": {"notes": ["The parameters are for atoms at rest. Velocities are for the γ ray of 77.3 keV. The splitting has the sign of eQVzz, for the ground level's tabulated quadrupole moment Q of +547 mb (Stone, IAEA, INDC(NDS)-0833, 2021).", "At Au the isomer shift comes out as +8.44 mm/s.", "By Löwdin's projections in the DFT code, Au's d orbitals hold 9.80 electrons, and dxy + dx²−y² − (dxz + dyz)/2 − dz² is +0.03, with z along the axis of Vzz. These counts move charge from anions to cations, so they compare only between sites with like neighbours, and to about 0.03 electron. A positive imbalance makes Vzz more positive, but uneven p orbitals, which aren't counted, often outweigh it.", "The isomer shift is against a source in Pt, from the density at the nucleus by a straight line that is fitted to the measured shifts of 12 sites. It misses those by nearly a fifth of their range, so the shift isn't given as a value.", "The remaining notes are on the crystal's structure and ground state.", "The crystal lies 18 meV per atom above another structure of this formula, a measured one (COD 1510065) in space group Cmcm.", "At its size, the gap in r²SCAN is typically 20 to 40% too narrow, by our tests, and can be under half the real one."]}, "run_times": {"this_property": ["r²SCAN single point with electric field gradients (4 atoms, 500 k-points): 10 s on 4 vCPUs (Intel Xeon).", "r²SCAN single point (4 atoms, 500 k-points): 6 s on 4 vCPUs (AMD EPYC).", "Together these used 64 vCPU-seconds."]}}